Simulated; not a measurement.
{"formula": "Ho3Mn3Ga2Si", "space_group": "P-62m", "property": "plasma frequency and Fermi velocity", "method": {"name": "r²SCAN", "program": "Our DFT code and BoltzTraP2 26.3.1", "known_error": "In our tests on 28 metals, its plasma frequencies missed the measured ones by 13% in the median and were mostly too high, most of all in the magnets Fe and FeSn, at 1.7 and 2.6 times the measured."}, "notes": ["BoltzTraP2 interpolated the bands from 432 irreducible k-points. The sums over the Fermi surface are at 300 K, without spin–orbit coupling, averaged over magnetic domains. The plasma frequency is Drude's, unscreened. All electrons are taken to have one mean free path λ, which isn't calculated. Correlations that make electrons heavier are left out.", "These are the figures of the magnetic order that is given, and can change much with that order.", "The remaining notes are on the crystal's structure and ground state.", "A real form can lie above another if it is made at high pressure or temperature. DFT can also misrank two forms, as r²SCAN puts rutile above anatase, and hcp Co above bcc.", "Ho is calculated as trivalent, with its 4f electrons held in the core, so their moment and levels are left out. Its PAW file is pslibrary's, regenerated with an added f projector that was set by agreement with VASP.", "r²SCAN can give a metal moments that are too large, or that the real one lacks, and can choose the wrong order.", "r²SCAN's large moments on Mn made several metals' volumes over 5% too large in our tests."], "caution": "The crystal's structure or ground state is in some doubt; see the notes after the results.", "structure": {"cell": {"a": 7.047, "c": 4.115}, "sites": [["Ho", "3f", 0.4166, 0, 0], ["Mn", "3g", 0.7693, 0, 0.5], ["Ga", "2d", "1/3", "2/3", 0.5], ["Si", "1a", 0, 0, 0]], "relaxed_in": "r²SCAN", "starting_structure": "a calculated one from the Materials Project"}, "values": {"plasma_frequency_eV": 1.69, "rms_fermi_velocity_1e5_m_per_s": 2.04, "resistivity_times_mean_free_path_1e-16_ohm_m2": 42.3, "lowest_plasma_frequency_eV": 0.82, "highest_plasma_frequency_eV": 2.69, "resistivity_times_mean_free_path_along_best_axis_1e-16_ohm_m2": 18.0, "resistivity_times_mean_free_path_along_worst_axis_1e-16_ohm_m2": 130}, "ground_state": {"method": "r²SCAN", "program": "our DFT code", "energy_above_hull_meV_per_atom": 26, "magnetic_order_without_4f_moments": "antiferromagnetic"}, "notes_on_the_results": {"notes": ["The plasma frequency is 0.82 eV in the ab plane and 2.69 along c, with a root mean square of 1.69. On their own k-mesh, these sums have 0.52 states per eV and atom at the Fermi level.", "The resistivity times λ is 130 × 10⁻¹⁶ Ω m² in the ab plane and 18.0 along c, with a harmonic mean of 42.3.", "The remaining notes are on the crystal's structure and ground state.", "The crystal lies 26 meV per atom above another structure of this formula, one from the Materials Project in space group P-6.", "A non-collinear magnetic order, of which none was calculated, is likely to be lower.", "In its magnetic order, a distortion strains the crystal by up to 0.6% and shifts atoms by up to 0.03 Å, which is averaged out in the structure that is given."]}, "run_times": {"this_property": ["Our DFT code, r²SCAN single point with band energies, 5 runs (18 atoms, 312 k-points, spin-polarised): from 85 s (bands at 64 k-points) to 3.5 min (bands at 320 k-points) on 16 vCPUs (AMD EPYC), summing to 14 min.", "BoltzTraP2, band interpolation and Boltzmann transport, 3 runs (18 atoms): from 5 s (20 bands, 64 irreducible k-points) to 6 s (22 bands, 432 irreducible k-points) on 4 vCPUs (AMD EPYC), summing to 17 s.", "Together these used 3.7 vCPU-hours."]}}